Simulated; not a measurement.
{"formula": "C8H2Cl2O4Zn", "space_group": "P2_1/c", "property": "one free layer's structure and bands, and the energy to peel it off the crystal", "method": {"name": "r²SCAN+rVV10, with HSE06 for the gap that is marked so", "program": "dft", "known_error": "In our tests its exfoliation energies lay within the wide scatter of measurements for three crystals and 35% under the one measurement for a fourth, the gaps of 11 monolayers were on average a fifth narrower than tunnelling spectra give on a substrate (which itself narrows them), and the ionisation energies of three dichalcogenides were within 0.15 eV of the usual values on a substrate, so that with the narrow gaps their affinities came out 0.4 to 0.6 eV too large, while wide-gap BN's ionisation energy was 1.5 eV too small. Those tests were all without HSE06."}, "notes": ["The layer's values leave out spin–orbit coupling.", "The shortest contact between the crystal's layers is Cl–Cl.", "The layer was relaxed with about 14 Å of vacuum between its images, keeping its symmetry, and wasn't tested for distortions or unstable vibrations. Its cell is converged to about 0.3% by its stress, with any steps made between relaxations in fixed cells.", "The space group and the ground state are the bulk crystal's, as are the sizes of the errors in the later notes, though their warnings about the method hold for the layer too.", "The remaining notes are on the crystal's structure and ground state.", "The gap in r²SCAN+rVV10 is typically 20 to 30% too narrow, by our tests."], "caution": "Some of these results are doubtful; see the notes after them.", "structure": {"free_layer": {"layer_group_in_its_standard_setting": "p2_1/b11", "cell": {"a": 7.081, "b": 7.336, "gamma": 90.0}, "columns": ["element", "x", "y", "height_Å"], "atoms": [["Zn", 0.234, 0.866, -1.084], ["Zn", 0.266, 0.366, -1.084], ["Zn", 0.7339, 0.634, 1.084], ["Zn", 0.7661, 0.134, 1.084], ["H", 0.0162, 0.5642, -5.1], ["H", 0.4838, 0.0642, -5.1], ["H", 0.1494, 0.1119, -3.666], ["H", 0.3506, 0.6119, -3.666], ["H", 0.6494, 0.3881, 3.666], ["H", 0.8506, 0.8881, 3.666], ["H", 0.5162, 0.9358, 5.1], ["H", 0.9838, 0.4358, 5.1], ["C", 0.7278, 0.5603, -5.718], ["C", 0.7722, 0.0603, -5.718], ["C", 0.5389, 0.5757, -5.317], ["C", 0.9611, 0.0757, -5.317], ["C", 0.6293, 0.074, -4.772], ["C", 0.8707, 0.574, -4.772], ["C", 0.0036, 0.0999, -3.978], ["C", 0.4964, 0.5999, -3.978], ["C", 0.6727, 0.0973, -3.43], ["C", 0.8273, 0.5973, -3.43], ["C", 0.6389, 0.6085, -3.021], ["C", 0.8611, 0.1085, -3.021], ["C", 0.5095, 0.1079, -2.476], ["C", 0.9905, 0.6079, -2.476], ["C", 0.5908, 0.6285, -1.584], ["C", 0.9093, 0.1285, -1.584], ["C", 0.0908, 0.8715, 1.584], ["C", 0.4092, 0.3715, 1.584], ["C", 0.0095, 0.3921, 2.476], ["C", 0.4905, 0.8921, 2.476], ["C", 0.1389, 0.8915, 3.021], ["C", 0.3611, 0.3915, 3.021], ["C", 0.1727, 0.4027, 3.43], ["C", 0.3273, 0.9027, 3.43], ["C", 0.5036, 0.4001, 3.978], ["C", 0.9964, 0.9001, 3.978], ["C", 0.1293, 0.426, 4.772], ["C", 0.3707, 0.926, 4.772], ["C", 0.0389, 0.9243, 5.317], ["C", 0.4611, 0.4243, 5.317], ["C", 0.2278, 0.9396, 5.718], ["C", 0.2722, 0.4397, 5.718], ["O", 0.0763, 0.7579, -2.446], ["O", 0.4237, 0.2579, -2.446], ["O", 0.0361, 0.4644, -1.874], ["O", 0.4639, 0.9644, -1.874], ["O", 0.0784, 0.1084, -1.185], ["O", 0.4216, 0.6084, -1.185], ["O", 0.7268, 0.6671, -0.818], ["O", 0.7732, 0.1671, -0.818], ["O", 0.2268, 0.8329, 0.818], ["O", 0.2732, 0.3329, 0.818], ["O", 0.5784, 0.3916, 1.185], ["O", 0.9216, 0.8916, 1.185], ["O", 0.5361, 0.0356, 1.874], ["O", 0.9639, 0.5356, 1.874], ["O", 0.5763, 0.7421, 2.446], ["O", 0.9237, 0.2421, 2.446], ["Cl", 0.7121, 0.0229, -7.356], ["Cl", 0.788, 0.5229, -7.356], ["Cl", 0.1413, 0.0615, -6.47], ["Cl", 0.3587, 0.5615, -6.47], ["Cl", 0.6413, 0.4385, 6.47], ["Cl", 0.8587, 0.9385, 6.47], ["Cl", 0.2121, 0.4771, 7.356], ["Cl", 0.2879, 0.9771, 7.356]], "relaxed_in": "r²SCAN+rVV10"}, "bulk_crystal": {"cell": {"a": 16.872, "b": 7.081, "c": 7.336, "beta": 98.01}, "sites": [["Zn", "4e", 0.0646, 0.2329, 0.1554], ["H", "4e", 0.2202, 0.1477, 0.9611], ["H", "4e", 0.3044, 0.4812, 0.041], ["C", "4e", 0.0951, 0.5914, 0.4025], ["C", "4e", 0.1478, 0.5086, 0.941], ["C", "4e", 0.181, 0.6402, 0.4516], ["C", "4e", 0.2051, 0.6712, 0.9713], ["C", "4e", 0.2385, 0.4983, 0.48], ["C", "4e", 0.2851, 0.6269, 0.0236], ["C", "4e", 0.3184, 0.5418, 0.5327], ["C", "4e", 0.3419, 0.7308, 0.5575], ["O", "4e", 0.0492, 0.7271, 0.3477], ["O", "4e", 0.0712, 0.0776, 0.9158], ["O", "4e", 0.1111, 0.0364, 0.572], ["O", "4e", 0.1466, 0.0775, 0.2907], ["Cl", "4e", 0.3878, 0.1375, 0.0695], ["Cl", "4e", 0.4393, 0.7076, 0.132]], "relaxed_in": "r²SCAN+rVV10", "starting_structure": "a measured one from the Crystallography Open Database"}}, "values": {"exfoliation_energy_meV_per_Å2": 10.6, "exfoliation_energy_meV_per_atom": 8, "layer_band_gap_eV": 3.25, "layer_gap_is_direct": true, "layer_valence_top_at": "Γ", "layer_conduction_bottom_at": "Γ", "layer_band_gap_hse06_eV": 4.04, "layer_ionisation_energy_eV": 6.6, "layer_electron_affinity_eV": 3.36, "layer_magnetic_order": "none", "layer_thickness_between_outermost_nuclei_Å": 14.71, "layer_strain_when_freed_percent": 0.0, "layer_spacing_in_the_crystal_Å": 16.71, "shortest_contact_between_layers_Å": 3.43}, "ground_state": {"method": "r²SCAN+rVV10", "program": "dft", "energy_above_hull_meV_per_atom": 252, "magnetic_order": "none"}, "notes_on_the_results": {"notes": ["Where the edges lie is less sure than the gap, since other valleys may come close.", "In HSE06, by the DFT code, at the same positions and without spin–orbit coupling, the layer's gap is 4.04 eV, direct or nearly so. The crystal's gap in HSE06 is 4.00 eV."]}, "run_times": {"this_property": ["r²SCAN+rVV10 single point, 10 runs (68 atoms): from 11 s to 18 s (both of those: 24 k-points) on 16 vCPUs, summing to 2.5 min.", "r²SCAN+rVV10 relaxation in a fixed cell, 5 runs (68 atoms): from 25 s (24 k-points, 6 steps) to 60 s (12 k-points, cell with vacuum, 8 steps) on 16 vCPUs, summing to 3.7 min.", "r²SCAN+rVV10 single point with band energies, 2 runs (68 atoms, 12 k-points, cell with vacuum): 21 s (bands at 10 k-points) and 34 s (bands at 25 k-points) on 16 vCPUs.", "HSE06 single point with band energies, 2 runs (68 atoms, 9 k-points, bands at 1 k-point): 22 s and 69 s (cell with vacuum) on 32 vCPUs (Intel Xeon).", "Together these used 2.7 vCPU-hours."]}}